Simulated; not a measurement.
{"title": "Infrared bands before and after a step. Cl* + H* → HCl(g), with one atom from each of two neighbouring top atoms that aren't dimerised (SiH–Cl and SiH–H) on otherwise H-covered Si(001)-2×1", "sort": "recombinative desorption", "process": "epitaxy on Si from the vapour, or its doping, pretreatment or contamination", "equation": "Cl* + H* → HCl(g)", "surface": "H-covered Si(001)-2×1: rows of dimers, of which one in eight is opened into two units like those of the dihydride. Each dangling bond bears H, except at the reacting site. The site is two neighbouring top atoms that aren't dimerised (Si and Si), of which the first bears Cl and the second H. Each also has an outer H. In this step one atom leaves each of the two, so that they can dimerise. Both can instead leave one of them, which for H₂ on Si has a far lower barrier, so this needn't be the face's own. In the equation, * marks a group on the surface.", "series": [{"series": "recombinative desorption, as the site changes (reaction: Cl* + H* → HCl(g); crystal: Si; face: (001)-2×1; cover of the other sites: H)", "what_changes": "the site", "here": "with one atom from each of two neighbouring top atoms that aren't dimerised (SiH–Cl and SiH–H)"}, {"series": "recombinative desorption, as the reaction changes (crystal: Si; face: (001)-2×1; cover of the other sites: H; site: two neighbouring top atoms that aren't dimerised)", "what_changes": "the reaction", "here": "Cl* + H* → HCl(g), with one atom from each of two neighbouring top atoms that aren't dimerised (SiH–Cl and SiH–H)"}, {"series": "recombinative desorption, as the crystal changes (reaction: Cl* + H* → HCl(g); face: (001)-2×1; cover of the other sites: H; site: two neighbouring top atoms that aren't dimerised)", "what_changes": "the crystal", "here": "Si, with one atom from each of two neighbouring top atoms that aren't dimerised (SiH–Cl and SiH–H)"}, {"series": "recombinative desorption, as the site's atoms change (reaction: Cl* + H* → HCl(g); crystal: Si; face: (001)-2×1; cover of the other sites: H; site: two neighbouring top atoms that aren't dimerised)", "what_changes": "the site's atoms", "here": "with one atom from each of two neighbouring top atoms that aren't dimerised (SiH–Cl and SiH–H)"}, {"series": "recombinative desorption, as the strain changes (reaction: Cl* + H* → HCl(g); crystal: Si; face: (001)-2×1; cover of the other sites: H; with one atom from each of two neighbouring top atoms that aren't dimerised (SiH–Cl and SiH–H))", "what_changes": "the strain", "here": "none"}, {"series": "recombinative desorption, as the top layers change (reaction: Cl* + H* → HCl(g); crystal: Si; face: (001)-2×1; cover of the other sites: H; site: two neighbouring top atoms that aren't dimerised)", "what_changes": "the top layers", "here": "the crystal's own, with one atom from each of two neighbouring top atoms that aren't dimerised (SiH–Cl and SiH–H)"}], "method": {"structures": "The slab has 7 atomic layers, and was built at the bulk's r²SCAN+rVV10 lattice constants. Its lowest two layers are held, as is the underside's ending of H. The top's reconstruction and cover were chosen, and weren't tested against others. A learned potential (or in a few steps a rule) proposed the step's product, and r²SCAN+rVV10 in our DFT code relaxed it and the surface before the step. Lower forms may exist. The periodic cell is 15.37 by 15.37 Å at 90°, with about 10 Å of vacuum along z. For this record each method relaxed all but the 64 held atoms again, in that same cell, by our quasi-Newton optimiser on VASP's forces, to 0.015 eV/Å unless a doubt says otherwise.", "dft": "Plane-wave PAW DFT in VASP 6.6.1, with a cutoff of 520 eV, the single k-point (0.25, 0.25), Gaussian smearing of 0.02 eV, a dipole correction, and no spin unless a note says so. A value is r²SCAN+rVV10's unless it names another method.", "vibrations": "Each method's force constants are from central differences of its forces, at ±0.03 Å, or ±0.015 Å for an H on C, N, O, F or another H. Only the atoms whose positions are listed move: the added and the reacting groups, some other groups whose bond to H the step stretches, shortens or turns, and some of the atoms that hold them. The others are held in place, and atoms that a translation of the slab relates share their constants.", "bands": "A band gathers nearby modes with one assignment, and gives their summed intensity and their mean wavenumber, weighted by the intensities of r²SCAN+rVV10's modes. Another method's modes, and those with every moving H replaced by D, are matched by overlap, and left out where that is poor. Modes under 300 cm⁻¹ aren't given, nor the slab's own, nor most that are dark because like groups move out of phase. A band's coupling is the kinetic energy that the held neighbours would have as free masses, as a share of its own. It's stated from 4%, where the band is less sure, and the band is left out from 8%, or from 30% for a ligand's own motion. Some that are given still lie among the slab's own phonons, and would mix with them.", "assignments": "Our code makes the assignments, by each bond's share of the potential energy and the bends' kinetic energies. Shares are rough for bends, and for bonds in a ring or a bridge, so a name with a share under half is unsure too. “On” lists a group's bonded neighbours, and a dash says nothing of a bond's order. A force constant is the Cartesian one between the bond's two atoms, along the bond, and not a valence one.", "intensities": "An intensity is the usual double-harmonic one, per mole of cells, for only the named directions of the field. The normal one is from the slope of the whole cell's dipole, so it includes the slab's screening, and is that for a field in the vacuum. That slope is found from the forces in fields of ±0.1 V/Å. The in-plane one sums both directions, from PBEsol's Born charges by perturbation theory, with no dipole correction. These are rough on so few k-points, and what their sum misses zero by is taken off the slab's own heavy atoms. ", "anharmonicity": "“With anharmonicity” is an estimate for stretches of H, which takes each bond as a Morse oscillator whose exponent is from DFT's forces at ±0.06 Å, with one exponent for all of a carbon's H. It's rough for hydrogen-bonded groups."}, "known_errors": ["Against 31 measured bands of groups on semiconductors, r²SCAN+rVV10's wavenumbers (with anharmonicity for stretches of H, and otherwise harmonic) are a median 0.6% off, or 12 cm⁻¹, with 12 too high. 30 are within 6%, and the worst is 7% off. Of 23 differences of 20 cm⁻¹ or more between like bands, 23 have the right sign, and their median error is 30%. That passed our marks, which were a median of 2.5%, nine in ten within 6%, four signs in five, and differences to 50%.", "Intensities weren't checked on surfaces. In 21 measured bands of 8 small gases, r²SCAN+rVV10's are a median 18% off, and lie between 0.7 and 1.6 times the measured ones, which are themselves unsure by 10 to 20%.", "The former's intensities of over 10 km/mol changed by a median of under 1% (at most 87%).", "The former's intensities of over 10 km/mol changed by a median 3% (at most 25%).", "Wavenumbers are unscaled, and are for this one structure at rest, with its periodic images moving in phase. Overtones, Fermi resonances, line widths, temperature, other conformers and sites, and coupling to groups that are held are all left out."], "before_the_step": {"moving_atoms": "Si₂H₃Cl", "modes_given": "10 of 18", "bands": [{"assignment": "Si–H stretch of SiH₂ on two Si", "at": "Si12", "modes": 1, "harmonic_per_cm": {"r²SCAN+rVV10": 2234, "rev-vdW-DF2": 2161, "PBEsol": 2146}, "with_anharmonicity_per_cm": 2159, "harmonic_with_D_per_cm": 1608, "bond_Å": {"r²SCAN+rVV10": 1.482, "rev-vdW-DF2": 1.494, "PBEsol": 1.499}, "force_constant_eV_per_Å2": 16.8}, {"assignment": "Si–H stretch of SiH₂ on two Si", "at": "Si12", "modes": 1, "harmonic_per_cm": {"r²SCAN+rVV10": 2165, "rev-vdW-DF2": 2093, "PBEsol": 2084}, "with_anharmonicity_per_cm": 2086, "harmonic_with_D_per_cm": 1553, "bond_Å": {"r²SCAN+rVV10": 1.492, "rev-vdW-DF2": 1.504, "PBEsol": 1.508}, "force_constant_eV_per_Å2": 15.9}, {"assignment": "Si–H stretch of SiH on Cl and two Si", "at": "Si11", "modes": 1, "harmonic_per_cm": {"r²SCAN+rVV10": 2163, "rev-vdW-DF2": 2087, "PBEsol": 2057}, "with_anharmonicity_per_cm": 2082, "harmonic_with_D_per_cm": 1555, "normal_intensity_km_per_mol": {"r²SCAN+rVV10": 0.3, "rev-vdW-DF2": 0.0, "PBEsol": 0.0}, "bond_Å": {"r²SCAN+rVV10": 1.49, "rev-vdW-DF2": 1.503, "PBEsol": 1.511}, "force_constant_eV_per_Å2": 15.8}, {"assignment": "scissor of SiH₂ on two Si", "at": "Si12", "modes": 1, "harmonic_per_cm": {"r²SCAN+rVV10": 905, "rev-vdW-DF2": 874, "PBEsol": 849}, "harmonic_with_D_per_cm": 653}, {"assignment": "bend of SiH on Cl and two Si", "at": "Si11", "modes": 1, "harmonic_per_cm": {"r²SCAN+rVV10": 772, "rev-vdW-DF2": 736, "PBEsol": 715}, "harmonic_with_D_per_cm": 565}, {"assignment": "wag of SiH₂ on two Si", "at": "Si12", "share_percent": 64, "mixed_with": "bend of SiH on Cl and two Si (31%)", "modes": 1, "harmonic_per_cm": {"r²SCAN+rVV10": 656, "rev-vdW-DF2": 629, "PBEsol": 617}, "harmonic_with_D_per_cm": 497, "normal_intensity_km_per_mol": {"r²SCAN+rVV10": 0.0, "rev-vdW-DF2": 0.0, "PBEsol": 0.0}}, {"assignment": "bend of SiH on Cl and two Si", "at": "Si11", "share_percent": 62, "mixed_with": "wag of SiH₂ on two Si (33%)", "modes": 1, "harmonic_per_cm": {"r²SCAN+rVV10": 648, "rev-vdW-DF2": 619, "PBEsol": 608}, "harmonic_with_D_per_cm": 483, "normal_intensity_km_per_mol": {"r²SCAN+rVV10": 0.0, "rev-vdW-DF2": 0.0, "PBEsol": 0.0}}, {"assignment": "twist of SiH₂ on two Si", "at": "Si12", "modes": 1, "harmonic_per_cm": {"r²SCAN+rVV10": 601, "rev-vdW-DF2": 578, "PBEsol": 577}, "harmonic_with_D_per_cm": 426, "normal_intensity_km_per_mol": {"r²SCAN+rVV10": 0.0, "rev-vdW-DF2": 0.0, "PBEsol": 0.0}}, {"assignment": "Si–Cl stretch of Cl on Si", "at": "Cl162", "modes": 1, "harmonic_per_cm": {"r²SCAN+rVV10": 533, "rev-vdW-DF2": 510, "PBEsol": 521}, "harmonic_with_D_per_cm": 525, "bond_Å": {"r²SCAN+rVV10": 2.072, "rev-vdW-DF2": 2.09, "PBEsol": 2.078}, "force_constant_eV_per_Å2": 13.7}, {"assignment": "rock of SiH₂ on two Si", "at": "Si12", "coupling_percent": 8, "modes": 1, "harmonic_per_cm": {"r²SCAN+rVV10": 383, "rev-vdW-DF2": 372, "PBEsol": 364}, "harmonic_with_D_per_cm": 300, "normal_intensity_km_per_mol": {"r²SCAN+rVV10": 0.0, "rev-vdW-DF2": 0.0, "PBEsol": 0.0}}], "agreement": "rev-vdW-DF2's wavenumbers lie a mean 3.8% below r²SCAN+rVV10's, and it agrees on the order of 12 of 12 pairs of bands 20 to 200 cm⁻¹ apart. PBEsol's wavenumbers lie a mean 4.9% below r²SCAN+rVV10's, and it agrees on the order of 12 of 12 pairs of bands 20 to 200 cm⁻¹ apart.", "positions_Å": "Si11 7.37 7.69 13.79; Si12 11.68 7.69 13.84; H145 5.90 7.69 14.03; H146 13.06 7.69 14.40; H161 10.73 7.69 14.98; Cl162 8.15 7.69 15.71"}, "after_the_step": {"moving_atoms": "Si₂H₂", "modes_given": "6 of 12", "bands": [{"assignment": "Si–H stretch of SiH on three Si", "at": "Si11 Si12", "modes": 2, "harmonic_per_cm": {"r²SCAN+rVV10": 2153, "rev-vdW-DF2": 2081, "PBEsol": 2096}, "range_per_cm": [2150, 2156], "by_field_per_cm": {"normal": 2156, "in_plane": 2150}, "with_anharmonicity_per_cm": 2073, "harmonic_with_D_per_cm": 1549, "bond_Å": {"r²SCAN+rVV10": 1.493, "rev-vdW-DF2": 1.505, "PBEsol": 1.506}, "force_constant_eV_per_Å2": 16.1}, {"assignment": "bend of SiH on three Si", "at": "Si11 Si12", "modes": 4, "harmonic_per_cm": {"r²SCAN+rVV10": 628, "rev-vdW-DF2": 599, "PBEsol": 591}, "range_per_cm": [599, 633], "harmonic_with_D_per_cm": 462, "normal_intensity_km_per_mol": {"r²SCAN+rVV10": 0.4, "rev-vdW-DF2": 0.4, "PBEsol": 0.3}}], "agreement": "rev-vdW-DF2's wavenumbers lie a mean 4.0% below r²SCAN+rVV10's. PBEsol's wavenumbers lie a mean 4.3% below r²SCAN+rVV10's.", "positions_Å": "Si11 8.41 7.69 13.74; Si12 10.81 7.69 13.74; H145 7.87 7.69 15.13; H146 11.35 7.69 15.13"}, "difference_spectrum": {"about": "r²SCAN+rVV10's harmonic spectrum of the moving groups alone, after the step less before, for a field along the normal, with Gaussian lines 20 cm⁻¹ wide at half height. These are its largest peaks above 970 cm⁻¹ that come from the bands given, each as the km/mol of one line of the same height. A band that only shifts makes a loss beside a gain, though one of the two can be too low or too weak to be listed. Gases aren't included. Nor are any groups that were held, whose intensities can change by as much or more, as an adsorbate screens or turns them.", "peaks": [{"per_cm": 2234, "mostly": "Si–H stretch of SiH₂ on two Si"}, {"per_cm": 2156, "mostly": "Si–H stretch of SiH on three Si"}], "held_groups": "By PBEsol's forces in fields of ±0.1 V/Å, and with each bond as a local mode, the held bonds' stretches' summed normal intensity goes from 167 to 188 km/mol for 14 Si–H."}, "run_times": ["r²SCAN+rVV10 relaxation in VASP, after a rough warm-up in PBEsol, 2 runs (160 to 162 atoms): 364 to 817 s each on 32 vCPUs (AMD EPYC).", "r²SCAN+rVV10 force constants and dipole derivatives by finite differences in VASP, after a rough warm-up in PBEsol, 3 runs (160 to 162 atoms): 4,182 to 11,740 s each on 32 vCPUs (AMD EPYC).", "r²SCAN+rVV10 forces in two fields along the normal in VASP, after a rough warm-up in PBEsol, 2 runs (160 to 162 atoms): 1,065 to 1,080 s each on 32 vCPUs (AMD EPYC).", "rev-vdW-DF2 relaxation in VASP, after a rough warm-up in PBEsol, 2 runs (160 to 162 atoms): 809 to 1,056 s each on 16 vCPUs (AMD EPYC, Intel Xeon).", "rev-vdW-DF2 force constants and dipole derivatives by finite differences in VASP, after a rough warm-up in PBEsol, 2 runs (160 to 162 atoms): 5,384 to 9,235 s each on 16 vCPUs (AMD EPYC).", "rev-vdW-DF2 forces in two fields along the normal in VASP, after a rough warm-up in PBEsol, 2 runs (160 to 162 atoms): 1,006 to 1,015 s each on 16 vCPUs (AMD EPYC).", "PBEsol relaxation in VASP, after a rough warm-up in PBEsol, 2 runs (160 to 162 atoms): 510 to 559 s each on 16 vCPUs (AMD EPYC).", "PBEsol force constants and dipole derivatives by finite differences in VASP, after a rough warm-up in PBEsol, 2 runs (160 to 162 atoms): 3,576 to 7,277 s each on 16 vCPUs (AMD EPYC).", "PBEsol Born charges by perturbation theory in VASP, after a rough warm-up in PBEsol, 2 runs (160 to 162 atoms): 2,038 to 3,388 s each on 16 vCPUs (AMD EPYC, Intel Xeon).", "PBEsol forces in two fields along the normal in VASP, after a rough warm-up in PBEsol, 2 runs (160 to 162 atoms): 598 to 614 s each on 16 vCPUs (AMD EPYC)."]}